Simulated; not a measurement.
{"formula": "CsLiTlSb", "space_group": "R3m", "property": "electric field gradients and quadrupole couplings", "method": {"name": "r²SCAN+rVV10", "program": "dft", "known_error": "In our tests on 74 crystals, 83 quadrupole couplings of various elements lay typically 10% from the measured ones, and within 25% four times in five, though small ones can be far off."}, "notes": ["The gradients are for atoms at rest. Vzz is the tensor's principal value of largest size. A coupling is the size of eQVzz/h, for the isotope's tabulated quadrupole moment Q (Stone, IAEA, INDC(NDS)-0833, 2021).", "Spin–orbit coupling is left out, which can move the gradients at and beside Tl and Sb. In our tests it moved some heavy elements' by next to nothing, and Bi's in Bi₂Se₃ by over half.", "We haven't compared a gradient at Tl with measurement, so the known error doesn't cover it.", "The remaining notes are on the crystal's structure and ground state.", "Without spin–orbit coupling, a narrow gap in r²SCAN+rVV10 of a compound of Sb, Te, Hg or Tl can be too wide as well as too narrow.", "With spin–orbit coupling a gap in r²SCAN+rVV10 is usually too narrow, so it needn't be nearer the real one than the gap without."], "values": {"sites": {"Cs": {"Vzz_1e21_V_per_m2": -5.17, "asymmetry": 0.0, "isotope": "133Cs", "quadrupole_coupling_size_MHz": 0.429, "highest_NQR_line_MHz": 0.092}, "Li": {"Vzz_1e21_V_per_m2": 0.22, "asymmetry": 0.0, "isotope": "7Li", "quadrupole_coupling_size_MHz": 0.213, "highest_NQR_line_MHz": 0.107}, "Tl": {"Vzz_1e21_V_per_m2": -5.36, "asymmetry": 0.0}, "Sb": {"Vzz_1e21_V_per_m2": 3.67, "asymmetry": 0.0, "Vzz_axis": "along c", "isotope": "121Sb", "quadrupole_coupling_size_MHz": 48.2, "highest_NQR_line_MHz": 14.4}}}, "structure": {"cell": {"a": 4.787, "c": 21.315}, "sites": [["Cs", "3a", 0, 0, 0], ["Li", "3a", 0, 0, 0.1969], ["Tl", "3a", 0, 0, 0.79], ["Sb", "3a", 0, 0, 0.5346]], "relaxed_in": "r²SCAN+rVV10", "starting_structure": "a calculated one from the Alexandria database"}, "ground_state": {"method": "r²SCAN+rVV10", "program": "dft", "energy_above_hull_meV_per_atom": 15, "magnetic_order": "none"}, "notes_on_the_results": {"notes": ["By Löwdin's projections, Sb's p orbital along the axis of Vzz holds 1.29 electrons, and the two across it 1.33 each on average. These counts move charge from anions to cations, so they compare only between sites with like neighbours, and to about 0.03 electron. In our tests an imbalance of under 0.2 electron followed the gradient poorly."]}, "run_times": {"this_property": ["r²SCAN+rVV10 single point with electric field gradients (4 atoms, 256 k-points): 20 s on 4 vCPUs (Intel Xeon).", "r²SCAN+rVV10 single point (4 atoms, 256 k-points): 20 s on 4 vCPUs (Intel Xeon).", "Together these used 2.7 vCPU-minutes."]}}